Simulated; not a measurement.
{"formula": "CdP2", "space_group": "Pna2_1", "property": "electronic permittivity and Born charges", "method": {"name": "HSE06 perturbation theory, with the ions held, on the structure from r²SCAN", "program": "dft", "known_error": "In our tests of HSE06 on 19 crystals without moments, the electronic permittivity was typically 2% from the measured one, and at worst 35% too low."}, "notes": ["The structure's stability wasn't tested in HSE06.", "The remaining notes are on the crystal's structure and ground state.", "The gap in r²SCAN is typically 20 to 30% too narrow, by our tests."], "caution": "Some of these results are doubtful; see the notes after them.", "values": {"electronic_permittivity": null, "refractive_index": null, "principal_refractive_indices": null, "birefringence": null, "reflectance_below_the_gap": null, "electronic_polarisability_Å3_per_formula_unit": null, "electronic_permittivity_tensor": null, "born_charges_e": null}, "structure": {"cell": {"a": 9.932, "b": 5.434, "c": 5.202}, "sites": [["Cd", "4a", 0.1521, 0.101, 0], ["P", "4a", 0.0065, 0.7259, 0.1488], ["P", "4a", 0.1201, 0.441, 0.3456]], "relaxed_in": "r²SCAN", "starting_structure": "a measured one from the Crystallography Open Database"}, "ground_state": {"method": "r²SCAN", "program": "dft", "energy_above_hull_meV_per_atom": 0, "magnetic_order": "none"}, "notes_on_the_results": {"notes": ["The numbers that follow are only as calculated, and are too unsure to count as results. The response to a field didn't converge with the k-points of our usual mesh, and a run on a finer one gave no result.", "Electronic permittivity ε∞, with the ions held: 7.17 along a, 7.56 along b and 7.93 along c, with a mean of 7.56. Well below the gap and above the vibrations, the mean gives a refractive index of 2.749, and the birefringence is 0.138.", "Born charges in e, as means over directions: Cd +1.84 (principal values +1.37, +1.93 and +2.22), P1 −1.00 (principal values −1.37, −1.27 and −0.37), P2 −0.84 (principal values −1.37, −1.02 and −0.12)."]}, "run_times": {"this_property": ["HSE06 single point (12 atoms, 18 k-points): 27 s on 16 vCPUs (AMD EPYC).", "HSE06 DFPT permittivity and Born charges with their ground state (12 atoms, 18 k-points): 14 min on 16 vCPUs (AMD EPYC).", "r²SCAN DFPT permittivity and Born charges with their ground state (12 atoms, 18 k-points): 97 s on 4 vCPUs (AMD EPYC).", "r²SCAN DFPT permittivity and Born charges with their ground state (12 atoms, 75 k-points, 144-point k-mesh for the field's response in a reduced basis): 2.0 min on 16 vCPUs (AMD EPYC).", "HSE06 DFPT permittivity and Born charges with their ground state, unfinished (12 atoms, 64 k-points): 5.0 h on 16 vCPUs (AMD EPYC).", "Together these used 85 vCPU-hours."]}}